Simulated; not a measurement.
{"series": "Ions by the loss of O from PtOClₙ, in the gas", "what_changes": "the number of Cl ligands, n", "about": "These values are gathered from the members' own records, and the series may have further members that aren't given here. A pair of members is compared in the methods that have both. The methods disagree on it if two put it in opposite orders, each by more than any stated margin, and it's otherwise too close to tell if one is within that margin. Signs are counted likewise. A percentage is null where the mean size is within the margin. Agreement between methods doesn't show that they're right.", "quantities": [{"quantity": "the threshold at 0 K of dissociative attachment, with the electron on what is lost, in eV", "methods_and_checks": ["A threshold is the least energy that an electron has to bring for the parts at rest, with no barrier or resonance calculated, and a negative one means that the step gives out energy. Single points in PySCF, in a triple-zeta basis with diffuse functions (quadruple zeta for CCSD(T)), on ωB97X-D3(BJ) structures, with a shared spin–orbit shift and, unless the value is vertical, zero-point energy. A member may never have been made. Each ion has the lowest form that any start reached. Other isomers weren't searched for, and may lie lower. Thresholds of attachment aren't checked against measurements."], "members": [{"member": "e⁻ + PtO → Pt + O⁻", "note": "ωB97M-V is 0.44 eV from CCSD(T) for this value, so the main value is unsure. The spin–orbit shift, which is only rough for a transition metal's ions, is 0.13 eV for this value. Its own record has more doubts.", "ωB97M-V": 2.2, "PBE0-D3(BJ)": 2.55, "r²SCAN-D4": 3.13, "B2GP-PLYP-D3(BJ)": 2.7, "CCSD(T)": 2.64}, {"member": "e⁻ + PtOCl → PtCl + O⁻", "note": "The methods disagree on the spin of PtOCl: the quartet is lower in ωB97M-V, by up to 0.03 eV. The relaxed PtOCl is taken as the doublet in every method. ωB97M-V is 0.56 eV from CCSD(T) for this value, so the main value is unsure. Its own record has more doubts.", "ωB97M-V": 2.13, "PBE0-D3(BJ)": 2.58, "r²SCAN-D4": 3.26, "B2GP-PLYP-D3(BJ)": 2.5, "CCSD(T)": 2.69}, {"member": "e⁻ + PtOCl2 → PtCl2 + O⁻", "note": "The methods disagree on the spin of PtOCl2: the singlet is lower in B2GP-PLYP-D3(BJ), by up to 0.18 eV. The relaxed PtOCl2 is taken as the triplet in every method.", "ωB97M-V": 0.87, "PBE0-D3(BJ)": 1.16, "r²SCAN-D4": 1.45, "B2GP-PLYP-D3(BJ)": 1.21, "CCSD(T)": 1.1}], "agreement": {"margin": 0.05, "all methods": {"on_each_member's_sign": {"agree": 3, "disagree": 0}, "on_each_pair's_order": {"agree": 2, "disagree": 1}}, "PBE0-D3(BJ) against ωB97M-V": {"on_each_member's_sign": {"agree": 3, "disagree": 0}, "on_each_pair's_order": {"agree": 2, "disagree": 0, "too_close_to_tell": 1}, "mean_difference": 0.363, "mean_absolute_difference_as_percent_of_the_mean_size": 21.0, "mean_absolute_difference_in_changes_between_members_as_percent_of_their_mean_size": 12.0}, "r²SCAN-D4 against ωB97M-V": {"on_each_member's_sign": {"agree": 3, "disagree": 0}, "on_each_pair's_order": {"agree": 2, "disagree": 1}, "mean_difference": 0.88, "mean_absolute_difference_as_percent_of_the_mean_size": 50.8, "mean_absolute_difference_in_changes_between_members_as_percent_of_their_mean_size": 41.4}, "B2GP-PLYP-D3(BJ) against ωB97M-V": {"on_each_member's_sign": {"agree": 3, "disagree": 0}, "on_each_pair's_order": {"agree": 3, "disagree": 0}, "mean_difference": 0.403, "mean_absolute_difference_as_percent_of_the_mean_size": 23.3, "mean_absolute_difference_in_changes_between_members_as_percent_of_their_mean_size": 12.0}, "CCSD(T) against ωB97M-V": {"on_each_member's_sign": {"agree": 3, "disagree": 0}, "on_each_pair's_order": {"agree": 2, "disagree": 0, "too_close_to_tell": 1}, "mean_difference": 0.41, "mean_absolute_difference_as_percent_of_the_mean_size": 23.7, "mean_absolute_difference_in_changes_between_members_as_percent_of_their_mean_size": 24.8}}}, {"quantity": "the threshold at 0 K of dissociative ionisation, in eV", "methods_and_checks": ["A threshold is the least energy that an electron has to bring for the parts at rest, with no barrier or resonance calculated, and a negative one means that the step gives out energy. Single points in PySCF, in a triple-zeta basis with diffuse functions (quadruple zeta for CCSD(T)), on ωB97X-D3(BJ) structures, with a shared spin–orbit shift and, unless the value is vertical, zero-point energy. A member may never have been made. Each ion has the lowest form that any start reached. Other isomers weren't searched for, and may lie lower. The check that follows covers only the members that are marked as within it. On 16 measured thresholds of dissociative ionisation (of halomethanes, three hydrides and three carbonyls), ωB97M-V is off by a mean of 0.25 eV (2.1%), which passes the limit of 3% that was set beforehand, as do its trends."], "members": [{"member": "e⁻ + PtO → Pt⁺ + O + 2 e⁻", "note": "ωB97M-V is 0.56 eV from CCSD(T) for this value, so the main value is unsure. CCSD(T) is unsure, since its triples move it by 0.75 eV for this value. Its own record has more doubts.", "ωB97M-V": 12.33, "PBE0-D3(BJ)": 12.9, "r²SCAN-D4": 13.81, "B2GP-PLYP-D3(BJ)": 13.0, "CCSD(T)": 12.9}, {"member": "e⁻ + PtOCl → PtCl⁺ + O + 2 e⁻", "note": "The methods disagree on the spin of PtOCl: the quartet is lower in ωB97M-V, by up to 0.03 eV. The relaxed PtOCl is taken as the doublet in every method. ωB97M-V is 0.46 eV from CCSD(T) for this value, so the main value is unsure. Its own record has more doubts.", "ωB97M-V": 13.17, "PBE0-D3(BJ)": 13.42, "r²SCAN-D4": 14.1, "B2GP-PLYP-D3(BJ)": 13.42, "CCSD(T)": 13.63}, {"member": "e⁻ + PtOCl2 → PtCl2⁺ + O + 2 e⁻", "note": "The methods disagree on the spin of PtOCl2: the singlet is lower in B2GP-PLYP-D3(BJ), by up to 0.18 eV. The relaxed PtOCl2 is taken as the triplet in every method.", "ωB97M-V": 12.9, "PBE0-D3(BJ)": 12.92, "r²SCAN-D4": 13.38, "B2GP-PLYP-D3(BJ)": 12.99, "CCSD(T)": 13.11}], "agreement": {"margin": 0.05, "all methods": {"on_each_member's_sign": {"agree": 3, "disagree": 0}, "on_each_pair's_order": {"agree": 2, "disagree": 1}}, "PBE0-D3(BJ) against ωB97M-V": {"on_each_member's_sign": {"agree": 3, "disagree": 0}, "on_each_pair's_order": {"agree": 2, "disagree": 0, "too_close_to_tell": 1}, "mean_difference": 0.28, "mean_absolute_difference_as_percent_of_the_mean_size": 2.2, "mean_absolute_difference_in_changes_between_members_as_percent_of_their_mean_size": 65.5}, "r²SCAN-D4 against ωB97M-V": {"on_each_member's_sign": {"agree": 3, "disagree": 0}, "on_each_pair's_order": {"agree": 2, "disagree": 1}, "mean_difference": 0.963, "mean_absolute_difference_as_percent_of_the_mean_size": 7.5, "mean_absolute_difference_in_changes_between_members_as_percent_of_their_mean_size": 119.0}, "B2GP-PLYP-D3(BJ) against ωB97M-V": {"on_each_member's_sign": {"agree": 3, "disagree": 0}, "on_each_pair's_order": {"agree": 2, "disagree": 0, "too_close_to_tell": 1}, "mean_difference": 0.337, "mean_absolute_difference_as_percent_of_the_mean_size": 2.6, "mean_absolute_difference_in_changes_between_members_as_percent_of_their_mean_size": 69.0}, "CCSD(T) against ωB97M-V": {"on_each_member's_sign": {"agree": 3, "disagree": 0}, "on_each_pair's_order": {"agree": 3, "disagree": 0}, "mean_difference": 0.413, "mean_absolute_difference_as_percent_of_the_mean_size": 3.2, "mean_absolute_difference_in_changes_between_members_as_percent_of_their_mean_size": 42.9}}}, {"quantity": "the threshold at 0 K of dissociative attachment, with the electron on what remains, in eV", "methods_and_checks": ["A threshold is the least energy that an electron has to bring for the parts at rest, with no barrier or resonance calculated, and a negative one means that the step gives out energy. Single points in PySCF, in a triple-zeta basis with diffuse functions (quadruple zeta for CCSD(T)), on ωB97X-D3(BJ) structures, with a shared spin–orbit shift and, unless the value is vertical, zero-point energy. A member may never have been made. Each ion has the lowest form that any start reached. Other isomers weren't searched for, and may lie lower. Thresholds of attachment aren't checked against measurements."], "members": [{"member": "e⁻ + PtO → Pt⁻ + O", "note": "The spin–orbit shift, which is only rough for a transition metal's ions, is 0.17 eV for this value.", "ωB97M-V": 1.93, "PBE0-D3(BJ)": 2.02, "r²SCAN-D4": 2.54, "B2GP-PLYP-D3(BJ)": 2.1, "CCSD(T)": 1.91}, {"member": "e⁻ + PtOCl → PtCl⁻ + O", "note": "The methods disagree on the spin of PtOCl: the quartet is lower in ωB97M-V, by up to 0.03 eV. The relaxed PtOCl is taken as the doublet in every method. In ωB97M-V, PtOCl is a mixture of spins (⟨S²⟩ is 0.93, against 0.75 for a pure doublet), and no energy is corrected for that.", "ωB97M-V": 1.57, "PBE0-D3(BJ)": 1.79, "r²SCAN-D4": 2.37, "B2GP-PLYP-D3(BJ)": 1.5, "CCSD(T)": 1.66}, {"member": "e⁻ + PtOCl2 → PtCl2⁻ + O", "note": "The methods disagree on the spin of PtOCl2: the singlet is lower in B2GP-PLYP-D3(BJ), by up to 0.18 eV. The relaxed PtOCl2 is taken as the triplet in every method.", "ωB97M-V": -1.28, "PBE0-D3(BJ)": -0.89, "r²SCAN-D4": -0.29, "B2GP-PLYP-D3(BJ)": -1.0, "CCSD(T)": -1.1}], "agreement": {"margin": 0.05, "all methods": {"on_each_member's_sign": {"agree": 3, "disagree": 0}, "on_each_pair's_order": {"agree": 3, "disagree": 0}}, "PBE0-D3(BJ) against ωB97M-V": {"on_each_member's_sign": {"agree": 3, "disagree": 0}, "on_each_pair's_order": {"agree": 3, "disagree": 0}, "mean_difference": 0.233, "mean_absolute_difference_as_percent_of_the_mean_size": 14.6, "mean_absolute_difference_in_changes_between_members_as_percent_of_their_mean_size": 9.3}, "r²SCAN-D4 against ωB97M-V": {"on_each_member's_sign": {"agree": 3, "disagree": 0}, "on_each_pair's_order": {"agree": 3, "disagree": 0}, "mean_difference": 0.8, "mean_absolute_difference_as_percent_of_the_mean_size": 50.2, "mean_absolute_difference_in_changes_between_members_as_percent_of_their_mean_size": 11.8}, "B2GP-PLYP-D3(BJ) against ωB97M-V": {"on_each_member's_sign": {"agree": 3, "disagree": 0}, "on_each_pair's_order": {"agree": 3, "disagree": 0}, "mean_difference": 0.127, "mean_absolute_difference_as_percent_of_the_mean_size": 10.9, "mean_absolute_difference_in_changes_between_members_as_percent_of_their_mean_size": 10.9}, "CCSD(T) against ωB97M-V": {"on_each_member's_sign": {"agree": 3, "disagree": 0}, "on_each_pair's_order": {"agree": 3, "disagree": 0}, "mean_difference": 0.0833, "mean_absolute_difference_as_percent_of_the_mean_size": 6.1, "mean_absolute_difference_in_changes_between_members_as_percent_of_their_mean_size": 6.2}}}]}